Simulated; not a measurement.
{"material": "amorphous SiO₂/largely crystalline HfO₂ with an oxide layer of 75% Rb and 25% Ti", "family": "dipole layers between amorphous silica and largely crystalline hafnia", "design": {"dopant": "Ti", "codopant": "Rb", "share": 75}, "added_cations_1e14_per_cm2": {"Rb": 5.44, "Ti": 1.81}, "method": "Learned potentials made this structure. NEP89 quenched the two films, and PET-MAD relaxed them, and then, with every mass set to 25 u, melted the middle of the stack at 5000 K, held it at 3200 K for 4.5 ps, cooled it to 1400 K in 9 ps and then to 100 K, and relaxed it. r²SCAN at 500 eV (PAW, Γ point, dipole correction) then relaxed it for up to 12 steps, towards 0.12 eV/Å. Atoms tagged 0 stayed where the potentials put them, and those tagged 2 moved as one body. The undoped stacks' and crystalline oxides' values were calculated beforehand in the DFT code, with the same PAW files. A threshold shift is the vacuum step of a blank, which is the same stack with a layer of HfO₂, less this stack's.", "check_against_measurements": "This method missed its check: for six elements, differences between mean shifts were 0.32 V off, where 0.25 was allowed and predicting no change gives 0.44. That supports a large change's direction, and not its size. The other quantities are unchecked. No measured shift was compared for Rb. Measured with Ti alone, in other stacks: about +0.25 V for 1 nm of its oxide (Maeng et al., Applied Physics Letters 96, 082905, 2010).", "limits": "There is no silicon channel, gate metal or fixed charge, and the layer was put at the interface by hand. The potentials have no explicit long-range electrostatics. PET-MAD's energies favour large dipoles more than r²SCAN's do, so it probably exaggerates differences between layers. The slab's free faces can set its gap. The melt's height is fixed by an assumed volume for each oxide, which the added thickness mostly repeats.", "note": "This is one small glass. Its step scatters from glass to glass by 0.6 to 1.2 V, depending on the layer, so only the mean of many is a prediction. A state's shares are as the DFT code divides it among the atoms, and another division would give other shares.", "zero_of_the_shifts": "The blank only adds HfO₂ to HfO₂, which should shift nothing, yet its vacuum step lies 0.26 ± 0.05 V from that of the stack with no layer, for an unknown cause. So the zero of these shifts is unsure by about that much, and those from the blank were mostly more negative than the measured ones.", "threshold_shift_of_all_cells_V": {"mean": -1.564, "standard_error": 0.106, "cells": 126, "mean_from_the_stack_with_no_layer": -1.302}, "r2SCAN": {"vacuum_step_hafnia_less_silica_eV": -1.076, "slab_gap_eV": 2.576, "highest_filled_state_shares": {"O": 0.93, "Si": 0.06, "Hf": 0.0, "Rb": 0.01, "Ti": 0.0}, "lowest_empty_state_shares": {"O": 0.21, "Si": 0.02, "Hf": 0.0, "Rb": 0.0, "Ti": 0.77}, "threshold_shift_V": -0.749, "largest_force_left_eV_per_angstrom": 0.1, "dopants": {"Rb": {"effective_coordination_number": 6.06, "oxygen_bond_angstrom": 3.044, "share_of_its_oxygens_on_Si": 0.57, "share_of_its_oxygens_on_Hf": 0.46}, "Ti": {"effective_coordination_number": 4.68, "oxygen_bond_angstrom": 1.882, "share_of_its_oxygens_on_Si": 0.6, "share_of_its_oxygens_on_Hf": 0.4}}, "Si_O_Si_bridges": 43, "oxygens_on_one_Si": 10, "O_O_bonds": 0}, "structure_from_the_learned_potentials": {"cell_angstrom": [10.5, 10.5, 29.0], "elements": "O Si O O O O O O Si Si O O O Si O O O Si O O Si O O O Si Si O Si Si Si Si O O O O O O Si Si O Si O Si O O O O O Si Si O O O Si O O O Si O O Si O Si O O Si Si O O O O O Hf O O O Hf O O O O O O O O O Hf O Hf O O O O O O O Hf O O O O O Hf O Hf O O O Hf O Hf Hf Hf O O O Hf O Hf Hf O O O Hf Hf O Hf O Hf O O Hf O O O Hf O Hf Hf Hf O Hf O O Rb Rb O Rb Ti Rb Rb O O O Rb O Ti O O", "tags": "110000110001111101010001101100011000100010010101110001001001010101101000212111222211222212122122111221111212222212121111211221222122111112122111111111111111111", "positions_angstrom": [[10.397, 4.1, 12.047], [0.791, 1.143, 9.194], [7.84, 9.416, 5.566], [8.157, 5.403, 7.356], [1.144, 0.239, 5.813], [3.814, 4.537, 5.554], [6.847, 8.755, 10.133], [6.871, 0.909, 9.573], [5.002, 1.686, 6.089], [2.759, 5.348, 6.516], [5.724, 2.92, 5.343], [5.39, 4.153, 12.356], [4.686, 10.173, 10.063], [4.539, 10.437, 11.669], [7.883, 4.86, 12.031], [6.246, 6.943, 12.131], [7.448, 3.324, 8.864], [9.338, 5.11, 11.371], [1.737, 1.59, 7.935], [4.73, 1.512, 12.089], [8.158, 5.497, 5.728], [0.932, 2.723, 5.615], [3.029, 6.828, 5.935], [9.279, 4.988, 9.752], [9.741, 8.194, 11.591], [9.995, 9.21, 8.619], [9.78, 8.494, 10.026], [1.844, 1.836, 14.891], [6.322, 9.556, 6.132], [4.019, 7.942, 6.55], [8.679, 4.283, 8.406], [5.071, 5.708, 9.933], [9.92, 6.599, 11.787], [1.177, 5.092, 6.415], [6.14, 9.698, 7.75], [0.122, 8.522, 5.57], [3.031, 0.775, 14.543], [4.744, 5.787, 8.412], [5.435, 4.437, 5.797], [9.903, 0.354, 8.668], [6.481, 5.398, 12.716], [5.652, 0.36, 5.472], [0.051, 3.935, 6.193], [6.498, 5.493, 14.293], [9.838, 3.474, 7.588], [5.119, 2.89, 9.97], [8.956, 8.503, 7.606], [1.495, 10.45, 10.12], [1.544, 10.212, 11.72], [6.226, 2.295, 8.972], [4.578, 7.365, 7.987], [5.369, 8.294, 5.719], [9.338, 4.465, 5.239], [6.764, 8.409, 11.715], [8.583, 6.984, 5.328], [2.973, 9.179, 6.46], [0.638, 2.375, 10.211], [1.333, 9.26, 6.417], [5.412, 1.902, 7.634], [2.969, 3.434, 11.483], [9.041, 8.372, 5.984], [5.742, 9.534, 12.389], [1.845, 1.586, 6.315], [8.316, 8.636, 12.268], [5.596, 4.886, 7.359], [4.553, 3.067, 11.451], [6.138, 9.975, 9.32], [3.397, 1.702, 5.906], [0.552, 8.964, 12.222], [3.217, 5.222, 8.099], [0.969, 8.95, 7.974], [6.674, 5.241, 5.099], [6.401, 7.718, 23.475], [3.326, 9.418, 16.51], [10.357, 5.979, 23.848], [3.984, 5.862, 20.293], [7.916, 9.363, 18.449], [1.216, 4.35, 18.225], [2.299, 9.475, 23.896], [5.104, 9.466, 23.845], [2.618, 4.22, 22.072], [10.398, 4.231, 21.885], [3.947, 9.462, 20.131], [6.422, 5.69, 19.524], [2.3, 5.969, 23.89], [7.873, 0.721, 22.084], [6.399, 0.718, 23.472], [7.545, 9.471, 23.901], [10.482, 4.291, 19.901], [10.404, 0.722, 21.888], [0.644, 1.374, 17.931], [10.349, 2.482, 23.839], [2.623, 0.72, 22.08], [9.204, 9.448, 20.232], [5.154, 7.712, 21.887], [7.876, 7.725, 22.091], [2.796, 9.129, 18.428], [1.506, 7.52, 18.105], [9.245, 2.662, 20.256], [5.147, 4.217, 21.879], [2.293, 2.474, 23.89], [1.254, 2.48, 20.122], [5.16, 0.58, 19.709], [6.508, 9.48, 19.997], [2.398, 2.599, 18.531], [10.406, 7.736, 21.896], [0.412, 1.123, 15.242], [7.87, 4.226, 22.079], [3.738, 5.969, 22.362], [7.54, 2.471, 23.89], [8.988, 5.975, 22.375], [1.15, 4.223, 23.468], [4.034, 0.772, 16.292], [5.153, 0.714, 21.884], [3.481, 0.794, 18.318], [5.102, 5.962, 23.84], [5.581, 7.532, 19.641], [1.141, 9.637, 19.522], [2.602, 5.903, 18.776], [0.019, 7.773, 19.671], [5.098, 2.47, 23.837], [3.813, 4.205, 18.273], [5.916, 0.089, 17.77], [1.156, 7.725, 23.478], [1.15, 0.724, 23.473], [6.67, 7.87, 17.986], [3.739, 9.47, 22.367], [7.545, 5.968, 23.9], [8.983, 2.475, 22.365], [9.298, 5.943, 20.117], [10.355, 9.483, 23.859], [3.734, 2.471, 22.361], [3.991, 2.402, 20.23], [9.392, 8.072, 18.055], [5.662, 1.921, 15.831], [7.021, 1.708, 17.264], [8.359, 10.48, 16.343], [6.396, 4.219, 23.467], [10.328, 0.866, 19.781], [8.992, 9.475, 22.379], [2.624, 7.723, 22.084], [5.236, 4.153, 19.772], [8.686, 0.848, 18.521], [1.287, 6.024, 20.212], [0.66, 8.707, 15.377], [7.687, 2.279, 13.602], [1.694, 3.082, 13.886], [5.843, 8.112, 15.363], [1.261, 2.856, 11.964], [8.134, 5.645, 17.305], [2.497, 6.406, 10.569], [2.594, 2.322, 16.355], [4.003, 7.451, 18.363], [8.671, 2.671, 16.483], [4.118, 4.345, 15.082], [3.088, 9.806, 12.083], [9.724, 1.217, 16.677], [1.059, 1.048, 12.457], [6.259, 2.525, 18.93]]}, "structure_after_r2SCAN": {"cell_angstrom": [10.5, 10.5, 29.0], "elements": "O Si O O O O O O Si Si O O O Si O O O Si O O Si O O O Si Si O Si Si Si Si O O O O O O Si Si O Si O Si O O O O O Si Si O O O Si O O O Si O O Si O Si O O Si Si O O O O O Hf O O O Hf O O O O O O O O O Hf O Hf O O O O O O O Hf O O O O O Hf O Hf O O O Hf O Hf Hf Hf O O O Hf O Hf Hf O O O Hf Hf O Hf O Hf O O Hf O O O Hf O Hf Hf Hf O Hf O O Rb Rb O Rb Ti Rb Rb O O O Rb O Ti O O", "tags": "110000110001111101010001101100011000100010010101110001001001010101101000212111222211222212122122111221111212222212121111211221222122111112122111111111111111111", "positions_angstrom": [[10.41, 4.128, 12.031], [0.789, 1.137, 9.189], [7.84, 9.416, 5.566], [8.157, 5.403, 7.356], [1.144, 0.239, 5.813], [3.814, 4.537, 5.554], [6.832, 8.74, 10.132], [6.881, 0.899, 9.57], [5.002, 1.686, 6.089], [2.759, 5.348, 6.516], [5.724, 2.92, 5.343], [5.389, 4.126, 12.326], [4.681, 10.171, 10.039], [4.517, 10.418, 11.645], [7.882, 4.835, 12.042], [6.258, 6.927, 12.143], [7.448, 3.324, 8.864], [9.327, 5.113, 11.369], [1.737, 1.59, 7.935], [4.697, 1.491, 12.071], [8.158, 5.497, 5.728], [0.932, 2.723, 5.615], [3.029, 6.828, 5.935], [9.262, 4.994, 9.751], [9.723, 8.201, 11.584], [9.995, 9.21, 8.619], [9.761, 8.506, 10.023], [1.662, 1.686, 14.762], [6.322, 9.556, 6.132], [4.019, 7.942, 6.55], [8.679, 4.283, 8.406], [5.063, 5.698, 9.93], [9.886, 6.607, 11.778], [1.177, 5.092, 6.415], [6.14, 9.698, 7.75], [0.122, 8.522, 5.57], [2.84, 0.622, 14.402], [4.744, 5.787, 8.412], [5.435, 4.437, 5.797], [9.903, 0.354, 8.668], [6.471, 5.364, 12.712], [5.652, 0.36, 5.472], [0.051, 3.935, 6.193], [6.444, 5.448, 14.289], [9.838, 3.474, 7.588], [5.122, 2.869, 9.962], [8.956, 8.503, 7.606], [1.492, 10.438, 10.101], [1.533, 10.197, 11.702], [6.233, 2.286, 8.968], [4.578, 7.365, 7.987], [5.369, 8.294, 5.719], [9.338, 4.465, 5.239], [6.753, 8.399, 11.716], [8.583, 6.984, 5.328], [2.973, 9.179, 6.46], [0.614, 2.373, 10.194], [1.333, 9.26, 6.417], [5.412, 1.902, 7.634], [2.965, 3.435, 11.47], [9.041, 8.372, 5.984], [5.718, 9.521, 12.374], [1.845, 1.586, 6.315], [8.302, 8.651, 12.261], [5.596, 4.886, 7.359], [4.54, 3.046, 11.434], [6.137, 9.967, 9.319], [3.397, 1.702, 5.906], [0.544, 8.95, 12.208], [3.217, 5.222, 8.099], [0.969, 8.95, 7.974], [6.674, 5.241, 5.099], [6.125, 7.457, 23.301], [3.03, 9.198, 16.34], [10.081, 5.718, 23.674], [3.711, 5.613, 20.118], [7.642, 9.112, 18.308], [0.958, 4.076, 18.076], [2.023, 9.215, 23.722], [4.828, 9.206, 23.671], [2.342, 3.959, 21.898], [10.122, 3.97, 21.711], [3.693, 9.19, 19.951], [6.14, 5.441, 19.335], [2.024, 5.709, 23.716], [7.598, 0.46, 21.91], [6.124, 0.458, 23.298], [7.27, 9.211, 23.727], [10.194, 4.03, 19.729], [10.128, 0.461, 21.714], [0.408, 1.08, 17.765], [10.074, 2.222, 23.665], [2.348, 0.46, 21.906], [8.93, 9.178, 20.057], [4.878, 7.451, 21.713], [7.6, 7.464, 21.917], [2.523, 8.879, 18.261], [1.228, 7.263, 17.938], [8.968, 2.399, 20.077], [4.871, 3.956, 21.705], [2.018, 2.214, 23.716], [0.976, 2.206, 19.957], [4.905, 0.329, 19.551], [6.244, 9.236, 19.847], [2.16, 2.345, 18.4], [10.13, 7.476, 21.722], [0.187, 1.041, 15.056], [7.594, 3.966, 21.904], [3.462, 5.708, 22.188], [7.265, 2.211, 23.716], [8.712, 5.714, 22.201], [0.874, 3.963, 23.294], [3.813, 0.532, 16.16], [4.877, 0.453, 21.71], [3.251, 0.534, 18.171], [4.827, 5.702, 23.666], [5.289, 7.283, 19.477], [0.874, 9.371, 19.367], [2.323, 5.647, 18.61], [-0.26, 7.505, 19.493], [4.823, 2.209, 23.663], [3.561, 3.963, 18.105], [5.694, -0.161, 17.592], [0.88, 7.464, 23.304], [0.874, 0.463, 23.299], [6.392, 7.631, 17.833], [3.463, 9.21, 22.193], [7.27, 5.707, 23.725], [8.708, 2.215, 22.191], [9.021, 5.688, 19.939], [10.08, 9.222, 23.685], [3.458, 2.21, 22.187], [3.713, 2.155, 20.06], [9.12, 7.83, 17.868], [5.438, 1.702, 15.694], [6.794, 1.478, 17.122], [8.163, 10.3, 16.113], [6.12, 3.958, 23.293], [10.065, 0.601, 19.605], [8.716, 9.214, 22.205], [2.348, 7.462, 21.909], [4.969, 3.91, 19.607], [8.423, 0.589, 18.341], [1.013, 5.766, 20.041], [0.216, 8.462, 15.385], [7.677, 2.074, 13.46], [1.612, 3.016, 13.846], [5.525, 7.942, 15.272], [1.248, 2.857, 11.935], [7.854, 5.429, 17.046], [2.524, 6.421, 10.611], [2.385, 2.094, 16.25], [3.727, 7.199, 18.177], [8.43, 2.488, 16.38], [4.064, 4.13, 15.042], [3.074, 9.765, 12.033], [9.497, 1.024, 16.5], [1.023, 1.035, 12.41], [5.983, 2.258, 18.784]]}, "run_times": ["melt and quench of 2 cells with the learned potential PET-MAD, 64 runs (159 atoms): 2,963 to 5,869 s each on 4 vCPUs (AMD EPYC, Intel Xeon).", "r²SCAN relaxation, 126 runs (159 atoms): 98 to 1,283 s each on 16 vCPUs (AMD EPYC, Intel Xeon).", "HSE06 single point, 4 runs (159 atoms): 597 to 708 s each on 16 vCPUs (AMD EPYC)."]}